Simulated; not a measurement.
{"formula": "Sr2GeSe2S2", "space_group": "Ama2", "property": "large polarons", "method": {"name": "r²SCAN+rVV10, by Fröhlich's model and Feynman's solution of it, from the band masses, the Born charges and the vibrations at Γ, with the response to a field in r²SCAN", "program": "dft", "known_error": "In our tests on six simple semiconductors and halides, the electrons' coupling lay within 20% of the value that follows from measurements in five (listed by Devreese, arXiv:cond-mat/0004497) and was half of it in CuCl (whose measured phonon we took from memory), and holes, edges of d or f bands and compounds of Pb, Bi or Po weren't tested."}, "notes": ["Spin–orbit coupling is left out. Where an edge is made of the levels of Se, other than s levels, it can change that carrier's mass severalfold, and the other values change with the mass.", "Masses are in electron masses, at the polar phonons' energy from each band edge, and α is the Fröhlich coupling. The model leaves out short-range forces, which can trap a carrier whatever its α.", "Here k is in the reciprocal vectors of the cell that is given.", "The remaining notes are on the crystal's structure and ground state.", "The gap in r²SCAN+rVV10 is typically 20 to 30% too narrow, by our tests."], "caution": "Some of these results are doubtful; see the notes after them.", "values": {"electron_frohlich_coupling": 1.78, "electron_polaron_binding_meV": 44, "electron_polaron_mass_m_e": 0.72, "hole_frohlich_coupling": null, "hole_polaron_binding_meV": null, "hole_polaron_mass_m_e": null, "mean_longitudinal_polar_phonon_meV": 24}, "structure": {"cell": {"a": 10.034, "b": 10.278, "c": 7.245}, "sites": [["Sr", "4a", 0, 0, 0], ["Sr", "4b", 0.25, 0.1815, 0.4553], ["Ge", "4b", 0.25, 0.2818, 0.9604], ["Se", "8c", 0.0583, 0.2917, 0.1479], ["S", "4b", 0.25, 0.0867, 0.8275], ["S", "4b", 0.25, 0.4295, 0.7341]], "relaxed_in": "r²SCAN+rVV10", "starting_structure": "a calculated one, made by putting other elements into a structure from the Materials Project or the Crystallography Open Database and relaxing it with the learned potential PET-OMat"}, "ground_state": {"method": "r²SCAN+rVV10", "program": "dft", "energy_above_hull_meV_per_atom": 0, "magnetic_order": "none"}, "notes_on_the_results": {"notes": ["ε∞ is 5.16 and ε₀ is 10.6, and 1/ε∞ − 1/ε₀, as a mean over directions, is 0.0995. The longitudinal polar modes that screen most lie between 11 and 48 meV. One mean stands for them only roughly.", "Electrons, at the zone-boundary point k = (0, 1, 0): the conductivity mass is 0.52, and α uses ⟨√m⟩² = 0.52. Summed over the polar modes, α is 1.78, and with a mean phonon of 24 meV the length √(ħ/2mω) is 17.4 Å. The polaron is bound by 43.9 meV, and its mass is 0.72.", "Holes, at Γ: the conductivity mass is 0.83, and α uses ⟨√m⟩² = 1.1. Summed over the polar modes, α is 2.56, and with a mean phonon of 24 meV the length √(ħ/2mω) is 12.1 Å. The polaron is bound by 64.4 meV, and its mass is 1.9. With the band's anisotropy, the coupling is taken to add to the polaron's mass as α = 3.74 would in a round band. By direction and band, the masses run from about 0.29 to 4.0 or more, so one mass stands for them only roughly. None of these numbers for the holes counts as a value, since in r²SCAN+rVV10 another valley at a point near k = (0, 0.92, 0), or a flat stretch of the band, lies within 0.05 eV of their edge, and the model leaves that out."]}, "run_times": {"this_property": ["r²SCAN+rVV10 finite-difference Γ-point phonons with their ground state (14 atoms, 48 k-points): 2.4 min on 16 vCPUs (AMD EPYC).", "r²SCAN DFPT permittivity and Born charges with their ground state (14 atoms, 48 k-points, further k-points of its own for the field's response): 27 s on 16 vCPUs (AMD EPYC).", "r²SCAN+rVV10 single point with band energies, 3 runs (14 atoms, 32 k-points): from 11 s (bands at 25 k-points) to 17 s (bands at 56 k-points) on 16 vCPUs (AMD EPYC), summing to 42 s.", "r²SCAN+rVV10 single point with band energies, 2 runs (14 atoms, 32 k-points): 21 s (bands at 15 k-points) and 29 s (bands at 22 k-points) on 4 vCPUs (AMD EPYC).", "Together these used 61 vCPU-minutes."]}}